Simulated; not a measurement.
{"material": "amorphous SiO₂/largely crystalline HfO₂ with an oxide layer of 75% Dy and 25% Na", "family": "dipole layers between amorphous silica and largely crystalline hafnia", "design": {"dopant": "Na", "codopant": "Dy", "share": 75}, "added_cations_1e14_per_cm2": {"Dy": 5.44, "Na": 1.81}, "method": "Learned potentials made this structure. NEP89 quenched the two films, and PET-MAD relaxed them, and then, with every mass set to 25 u, melted the middle of the stack at 5000 K, held it at 3200 K for 4.5 ps, cooled it to 1400 K in 9 ps and then to 100 K, and relaxed it. r²SCAN in our DFT code at 500 eV (PAW, Γ point, dipole correction) then relaxed it for up to 12 steps, towards 0.12 eV/Å. Atoms tagged 0 stayed where the potentials put them, and those tagged 2 moved as one body. The undoped stacks' and crystalline oxides' values were calculated beforehand in our DFT code, with the same PAW files. A threshold shift is the vacuum step of a blank, which is the same stack with a layer of HfO₂, less this stack's. The learned potential is poor for open 4f shells, so it melted Y in place of Dy, and only the DFT relaxation tells the two apart. There Dy is trivalent, with its 4f electrons held in the core, so their levels are left out of the gap.", "check_against_measurements": "This method missed its check: for six elements, differences between mean shifts were 0.32 V off, where 0.25 was allowed and predicting no change gives 0.44. That supports a large change's direction, and not its size. The other quantities are unchecked. Measured with Dy alone, in other stacks: about −0.25 V from a 1 nm cap, of which an unknown share reached the interface (Van Elshocht et al., Journal of Vacuum Science and Technology B 27, 209, 2009). No measured shift was compared for Na.", "limits": "There is no silicon channel, gate metal or fixed charge, and the layer was put at the interface by hand. The potentials have no explicit long-range electrostatics. PET-MAD's energies favour large dipoles more than r²SCAN's do, so it probably exaggerates differences between layers. The slab's free faces can set its gap. The melt's height is fixed by an assumed volume for each oxide, which the added thickness mostly repeats.", "note": "This is one small glass. Its step scatters from glass to glass by 0.6 to 1.2 V, depending on the layer, so only the mean of many is a prediction. A state's shares are as our DFT code divides it among the atoms, and another division would give other shares.", "caution": "Some of these results are doubtful; see the notes after them.", "zero_of_the_shifts": "The blank only adds HfO₂ to HfO₂, which should shift nothing, yet its vacuum step lies 0.26 ± 0.05 V from that of the stack with no layer, for an unknown cause. So the zero of these shifts is unsure by about that much, and those from the blank were mostly more negative than the measured ones.", "threshold_shift_of_all_cells_V": {"mean": -0.84, "standard_error": 0.089, "cells": 127, "mean_from_the_stack_with_no_layer": -0.579}, "r2SCAN": {"vacuum_step_hafnia_less_silica_eV": -0.831, "slab_gap_eV": 4.391, "highest_filled_state_shares": {"O": 0.94, "Si": 0.01, "Hf": 0.03, "Dy": 0.02, "Na": 0.0}, "lowest_empty_state_shares": {"O": 0.4, "Si": 0.0, "Hf": 0.6, "Dy": 0.0, "Na": 0.0}, "threshold_shift_V": -1.024, "largest_force_left_eV_per_angstrom": 0.08, "dopants": {"Dy": {"effective_coordination_number": 5.01, "oxygen_bond_angstrom": 2.249, "share_of_its_oxygens_on_Si": 0.55, "share_of_its_oxygens_on_Hf": 0.45}, "Na": {"effective_coordination_number": 5.22, "oxygen_bond_angstrom": 2.472, "share_of_its_oxygens_on_Si": 0.54, "share_of_its_oxygens_on_Hf": 0.46}}, "Si_O_Si_bridges": 43, "oxygens_on_one_Si": 10, "O_O_bonds": 0}, "structure_from_the_learned_potentials": {"cell_angstrom": [10.5, 10.5, 29.0], "elements": "O O O O O O O O O O Si O O Si O Si O Si Si Si O O Si O Si Si O O O O O O O O O Si Si Si Si O O O O Si Si Si Si O O O O O O Si O Si Si Si O Si Si O O O Si O O O O O O O Hf O O Hf O O O Hf Hf O Hf O Hf Hf Hf Hf O Hf O O Hf O O O Hf Hf Hf O O O O O O O O O O O O Hf Hf O Hf Hf O O O Hf O O Hf O O O O O Hf O O O O O O Hf O O Hf O O O O Hf O Dy O Dy Dy Dy O Dy O O O O O Na Dy O O Na", "tags": "000000101001100110010111001110000001011111110011010100101011101010111111111211222211112211212122112222211112221211221211111121212122122122112222111111111111111111", "positions_angstrom": [[5.554, 1.892, 6.27], [6.562, 4.452, 5.762], [10.26, 9.547, 7.708], [0.335, 1.472, 8.826], [4.855, 10.169, 7.635], [3.696, 0.195, 5.294], [10.462, 6.085, 13.012], [0.95, 10.071, 5.381], [7.348, 0.0, 12.042], [6.982, 8.707, 7.736], [5.445, 3.518, 6.564], [8.946, 2.144, 11.456], [9.694, 0.472, 13.14], [2.313, 3.588, 6.198], [0.058, 5.784, 7.973], [3.436, 7.56, 9.651], [2.436, 5.012, 12.633], [0.138, 5.9, 6.359], [1.889, 1.726, 8.43], [6.231, 5.823, 14.543], [4.656, 7.613, 8.54], [2.024, 7.16, 8.956], [1.531, 6.049, 13.583], [7.917, 3.577, 9.53], [2.177, 0.62, 5.754], [10.296, 10.442, 9.036], [8.214, 4.57, 11.914], [6.029, 9.59, 9.912], [6.321, 2.877, 11.551], [8.821, 9.131, 5.677], [3.919, 3.954, 6.106], [5.776, 3.847, 8.154], [0.394, 7.495, 6.009], [2.238, 0.575, 7.362], [6.264, 9.827, 5.494], [5.822, 10.082, 11.438], [7.304, 8.705, 6.122], [4.755, 2.493, 11.833], [0.834, 6.127, 9.362], [9.938, 8.56, 12.506], [9.162, 10.445, 10.2], [6.495, 5.643, 10.24], [3.36, 9.043, 10.347], [2.982, 4.939, 11.079], [7.601, 5.665, 6.204], [6.919, 4.729, 8.958], [8.868, 0.524, 11.73], [4.824, 0.888, 11.444], [7.612, 5.646, 7.827], [3.712, 6.346, 10.711], [9.173, 5.46, 5.758], [1.867, 0.32, 11.926], [2.057, 3.175, 7.746], [10.387, 9.056, 6.165], [1.052, 9.7, 9.744], [5.102, 0.3, 6.15], [7.105, 5.764, 11.761], [5.566, 8.991, 8.5], [1.602, 4.865, 10.142], [2.331, 10.329, 10.497], [7.821, 3.228, 11.111], [7.103, 7.134, 5.667], [5.962, 5.679, 12.875], [1.957, 2.213, 5.332], [9.72, 7.106, 11.929], [1.336, 4.87, 5.848], [7.695, 5.275, 14.879], [8.07, 7.058, 11.984], [3.852, 3.584, 10.892], [10.276, 6.74, 10.437], [2.731, 1.276, 9.734], [4.943, 5.15, 15.233], [6.104, 0.56, 16.236], [10.176, 1.423, 17.906], [2.611, 4.297, 18.205], [1.367, 7.227, 22.174], [2.866, 1.281, 18.004], [8.379, 1.557, 19.991], [8.366, 5.862, 23.649], [10.117, 4.562, 23.278], [4.869, 1.978, 22.177], [4.869, 5.859, 23.646], [10.297, 0.239, 19.596], [4.198, 9.637, 16.715], [3.062, 0.294, 19.691], [10.004, 5.76, 19.543], [6.615, 9.811, 23.276], [6.62, 4.566, 23.276], [9.065, 9.419, 18.91], [6.486, 0.599, 19.52], [6.615, 8.338, 21.884], [10.408, 3.882, 18.96], [1.366, 1.976, 22.178], [1.317, 6.537, 19.964], [1.366, 8.667, 23.699], [8.365, 0.609, 23.653], [6.522, 5.815, 19.607], [2.829, 0.552, 15.993], [10.115, 9.813, 23.277], [3.118, 3.088, 21.892], [10.117, 3.088, 21.89], [8.364, 8.668, 23.696], [4.87, 3.419, 23.703], [5.4, 8.839, 12.326], [6.577, 7.07, 17.949], [0.894, 10.407, 15.586], [3.448, 7.08, 17.878], [4.863, 0.609, 23.648], [10.117, 8.338, 21.886], [3.117, 8.34, 21.886], [4.786, 9.732, 19.564], [8.366, 7.226, 22.171], [3.226, 5.834, 19.372], [8.376, 6.961, 20.062], [4.866, 7.227, 22.172], [3.118, 4.562, 23.279], [4.514, 1.863, 15.945], [1.368, 5.858, 23.647], [7.967, 4.517, 19.132], [8.61, 2.883, 18.247], [3.115, 10.215, 14.241], [6.778, 1.892, 17.931], [1.423, 2.77, 18.092], [1.708, 2.447, 16.01], [8.368, 3.419, 23.703], [1.462, 9.669, 19.54], [10.114, 5.81, 21.691], [8.809, 8.083, 15.747], [8.367, 1.976, 22.178], [4.899, 1.691, 20.052], [1.366, 3.416, 23.706], [3.109, 0.561, 21.692], [1.408, 1.787, 20.036], [3.117, 5.811, 21.692], [10.112, 0.56, 21.693], [4.931, 8.323, 18.138], [4.866, 8.667, 23.7], [6.614, 0.561, 21.692], [8.337, 8.098, 17.659], [4.956, 4.692, 19.415], [1.364, 0.608, 23.651], [6.618, 5.811, 21.689], [6.62, 3.089, 21.889], [3.115, 9.814, 23.277], [5.904, 10.003, 14.636], [1.103, 9.601, 13.54], [4.16, 2.724, 13.273], [7.733, 9.061, 14.092], [4.362, 8.491, 14.16], [9.923, 1.469, 15.508], [9.279, 3.464, 16.425], [3.41, 3.721, 14.966], [1.374, 5.252, 14.971], [2.193, 7.522, 13.623], [8.006, 0.588, 15.576], [9.634, 6.495, 17.696], [4.888, 7.16, 20.051], [4.698, 2.994, 18.113], [9.606, 5.571, 15.665], [6.211, 7.436, 14.777], [6.647, 9.73, 17.798], [0.962, 2.448, 11.42]]}, "structure_after_r2SCAN": {"cell_angstrom": [10.5, 10.5, 29.0], "elements": "O O O O O O O O O O Si O O Si O Si O Si Si Si O O Si O Si Si O O O O O O O O O Si Si Si Si O O O O Si Si Si Si O O O O O O Si O Si Si Si O Si Si O O O Si O O O O O O O Hf O O Hf O O O Hf Hf O Hf O Hf Hf Hf Hf O Hf O O Hf O O O Hf Hf Hf O O O O O O O O O O O O Hf Hf O Hf Hf O O O Hf O O Hf O O O O O Hf O O O O O O Hf O O Hf O O O O Hf O Dy O Dy Dy Dy O Dy O O O O O Na Dy O O Na", "tags": "000000101001100110010111001110000001011111110011010100101011101010111111111211222211112211212122112222211112221211221211111121212122122122112222111111111111111111", "positions_angstrom": [[5.554, 1.892, 6.27], [6.562, 4.452, 5.762], [10.26, 9.547, 7.708], [0.335, 1.472, 8.826], [4.855, 10.169, 7.635], [3.696, 0.195, 5.294], [10.454, 5.987, 13.019], [0.95, 10.071, 5.381], [7.372, -0.068, 12.033], [6.982, 8.707, 7.736], [5.445, 3.518, 6.564], [8.933, 2.109, 11.437], [9.761, 0.426, 13.072], [2.313, 3.588, 6.198], [0.058, 5.784, 7.973], [3.439, 7.54, 9.649], [2.405, 4.913, 12.523], [0.138, 5.9, 6.359], [1.889, 1.726, 8.43], [6.257, 5.733, 14.551], [4.656, 7.613, 8.54], [2.019, 7.163, 8.956], [1.556, 5.923, 13.52], [7.924, 3.579, 9.523], [2.177, 0.62, 5.754], [10.296, 10.442, 9.036], [8.18, 4.527, 11.922], [6.05, 9.626, 9.881], [6.315, 2.825, 11.522], [8.821, 9.131, 5.677], [3.919, 3.954, 6.106], [5.776, 3.847, 8.154], [0.394, 7.495, 6.009], [2.238, 0.575, 7.362], [6.264, 9.827, 5.494], [5.846, 10.023, 11.434], [7.304, 8.705, 6.122], [4.752, 2.44, 11.804], [0.853, 6.098, 9.348], [9.938, 8.476, 12.493], [9.151, 10.419, 10.179], [6.488, 5.633, 10.241], [3.352, 9.02, 10.351], [3.001, 4.873, 11.0], [7.601, 5.665, 6.204], [6.919, 4.729, 8.958], [8.872, 0.49, 11.708], [4.839, 0.824, 11.464], [7.612, 5.646, 7.827], [3.719, 6.299, 10.676], [9.173, 5.46, 5.758], [1.895, 0.331, 11.909], [2.057, 3.175, 7.746], [10.387, 9.056, 6.165], [1.053, 9.709, 9.752], [5.102, 0.3, 6.15], [7.078, 5.728, 11.771], [5.566, 8.991, 8.5], [1.639, 4.814, 10.045], [2.351, 10.329, 10.482], [7.81, 3.195, 11.096], [7.103, 7.134, 5.667], [5.929, 5.662, 12.879], [1.957, 2.213, 5.332], [9.722, 7.016, 11.931], [1.336, 4.87, 5.848], [7.692, 5.097, 14.817], [8.073, 6.999, 12.006], [3.884, 3.527, 10.829], [10.293, 6.658, 10.449], [2.753, 1.265, 9.713], [4.962, 5.09, 15.246], [6.175, 0.328, 16.089], [10.281, 1.212, 17.734], [2.752, 4.069, 17.96], [1.482, 6.981, 21.994], [2.97, 1.05, 17.84], [8.494, 1.324, 19.821], [8.482, 5.616, 23.469], [10.232, 4.316, 23.098], [4.985, 1.732, 21.997], [4.985, 5.613, 23.466], [10.403, 0.024, 19.426], [4.343, 9.45, 16.522], [3.165, 0.048, 19.517], [10.114, 5.522, 19.378], [6.73, 9.565, 23.096], [6.735, 4.32, 23.096], [9.166, 9.214, 18.76], [6.6, 0.354, 19.349], [6.731, 8.092, 21.704], [10.527, 3.654, 18.787], [1.482, 1.73, 21.998], [1.437, 6.283, 19.778], [1.481, 8.421, 23.519], [8.48, 0.363, 23.473], [6.631, 5.573, 19.431], [2.94, 0.381, 15.828], [10.23, 9.567, 23.097], [3.233, 2.842, 21.712], [10.233, 2.842, 21.71], [8.479, 8.422, 23.516], [4.986, 3.173, 23.523], [5.428, 8.701, 12.201], [6.697, 6.81, 17.772], [1.002, 10.226, 15.461], [3.552, 6.868, 17.674], [4.979, 0.363, 23.468], [10.232, 8.092, 21.706], [3.232, 8.094, 21.706], [4.884, 9.498, 19.359], [8.482, 6.98, 21.991], [3.338, 5.616, 19.158], [8.482, 6.748, 19.873], [4.981, 6.981, 21.992], [3.234, 4.316, 23.099], [4.617, 1.691, 15.819], [1.483, 5.612, 23.467], [8.089, 4.274, 19.015], [8.716, 2.659, 18.092], [3.212, 10.044, 14.086], [6.897, 1.645, 17.762], [1.536, 2.549, 17.937], [1.778, 2.252, 15.867], [8.483, 3.173, 23.523], [1.561, 9.444, 19.374], [10.23, 5.564, 21.511], [8.934, 7.804, 15.623], [8.482, 1.73, 21.998], [5.023, 1.448, 19.875], [1.482, 3.17, 23.526], [3.225, 0.315, 21.512], [1.528, 1.562, 19.863], [3.232, 5.565, 21.512], [10.228, 0.314, 21.513], [5.062, 8.076, 17.942], [4.982, 8.421, 23.52], [6.73, 0.315, 21.512], [8.444, 7.863, 17.532], [5.058, 4.468, 19.23], [1.479, 0.362, 23.471], [6.734, 5.565, 21.509], [6.735, 2.843, 21.709], [3.231, 9.568, 23.097], [5.98, 9.887, 14.434], [1.18, 9.472, 13.434], [4.13, 2.7, 13.229], [7.857, 8.901, 14.031], [4.444, 8.316, 14.046], [9.989, 1.258, 15.37], [9.323, 3.248, 16.261], [3.45, 3.618, 15.001], [1.438, 5.092, 14.89], [2.219, 7.391, 13.536], [8.129, 0.229, 15.482], [9.738, 6.256, 17.55], [4.999, 6.937, 19.853], [4.822, 2.748, 17.967], [9.648, 5.403, 15.521], [6.297, 7.348, 14.801], [6.769, 9.47, 17.64], [0.961, 2.405, 11.468]]}, "notes_on_the_results": {"known_limit": "Where our DFT code holds a lanthanide's 4f shell in the core, it uses pslibrary's PAW files with an added f projector. That projector was set by agreement with VASP, so a repeat in VASP isn't wholly independent. "}, "run_times": ["melt and quench of 2 cells with the learned potential PET-MAD, 64 runs (162 atoms): 2,286 to 7,151 s each on 4 vCPUs (AMD EPYC, Intel Xeon).", "r²SCAN relaxation in our DFT code, 127 runs (162 atoms): 120 to 1,140 s each on 16 vCPUs (AMD EPYC, Intel Xeon).", "HSE06 single point in our DFT code, 4 runs (162 atoms): 818 to 1,476 s each on 16 vCPUs (Intel Xeon)."]}